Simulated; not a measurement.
{"formula": "Y2O3", "space_group": "Ia-3", "property": "point defect", "of": {"defect": "Mg on Y's site", "site": ["Y", "24d", 0.2826, 0, 0.25]}, "method": {"name": "HSE06 supercell at one k-point, with the atoms relaxed from where r²SCAN left them after a search in PBEsol, and corrected for its size, with r²SCAN's changes of energy in a larger supercell of 160 atoms", "program": "VASP 6.6.1, with our DFT code for the band gap and the permittivities, and pydefect 0.10.1 for the correction", "known_error": "Only two deep acceptors' levels were checked, which were 0.06 and 0.13 eV deeper than measured; it binds localised holes less deeply than our study in r²SCAN, by up to 2 eV in the widest gaps; those tests had no larger supercell and no relaxation in the hybrid."}, "notes": ["This Mg has no valence electron left to give once the defect's charge is −1, so at +1 the further holes are on the host's atoms, some of which may have formed a new bond. Only the nearest neighbours are listed, so longer bonds may be left out. An element's sites are numbered in the order in which the structure lists them.", "The remaining notes are on the crystal's structure and ground state.", "The gap in r²SCAN is typically 20 to 30% too narrow, by our tests."], "caution": "Some of these results are doubtful; see the notes after them.", "structure": {"cell": {"a": 10.61}, "sites": [["Y", "8a", 0, 0, 0], ["Y", "24d", 0.2826, 0, 0.25], ["O", "48e", 0.0983, 0.1408, 0.6299]], "relaxed_in": "r²SCAN", "starting_structure": "a measured one from the Crystallography Open Database"}, "values": {"host_band_gap_eV": 5.65, "stable_charges": [2, 1, -1], "further_charges_may_be_stable": true, "transition_levels": [{"charges": "+2/+1", "above_valence_band_eV": 0.65, "below_conduction_band_eV": 5.01}, {"charges": "+1/-1", "above_valence_band_eV": 1.18, "below_conduction_band_eV": 4.47}]}, "ground_state": {"method": "r²SCAN", "program": "our DFT code", "energy_above_hull_meV_per_atom": 0, "magnetic_order": "none"}, "notes_on_the_results": {"notes": ["Charges from +3 to −1 were calculated, in a supercell of 80 atoms whose images lie 10.6 Å apart. There, at one mean-value k-point, away from Γ, VASP relaxed 44 defect structures with PBEsol, and then, with r²SCAN, the best at each charge that the defect held. A relaxation stops, often at its first step in the second functional, once it is predicted to gain under 4 meV more in the first or 8 meV in the second, and that gain is counted. One that runs out of steps may have up to 50 meV left. The size correction (after Kumagai and Oba) uses a static permittivity of 12.8. Each of two sites of Y had its own search through the charges. The numbers here are for the site Y2, on which the defect costs least in r²SCAN, to within 0.05 eV, at a charge of 0.", "VASP then relaxed the perfect cell and six of the defect's structures in HSE06, on the same lattice. The perfect cell's atoms moved by up to 0.01 Å, which gained 0.01 eV, and the defect's structures were given the same moves beforehand. The valence-band top is the perfect cell's highest level, moved by r²SCAN's step from its k-point to the true top, and the gap of 5.7 eV is HSE06's by our DFT code.", "With r²SCAN, VASP also relaxed the states that are stable or nearly so in a larger supercell, of 160 atoms whose images lie 15.0 Å apart, and corrected them likewise. That changed their energies by +0.02 eV at +1, −0.02 eV at 0 and +0.02 eV at −1. HSE06 wasn't run in that cell, and its energies at those charges are given the same changes.", "As the Fermi level rises through the gap, the defect's charge goes from +2 to +1, then −1. (+2/+1) lies 0.65 eV above the valence-band top and 5.01 eV below the conduction-band bottom. (+1/−1) lies 1.18 eV above the valence-band top and 4.47 eV below the conduction-band bottom. It takes more than one electron at once (negative U), and there the charge 0 lies 0.20 eV higher.", "Counting from the valence-band top, the study from r²SCAN's energies, in the same gap, has (+1/0) unsettled at 0.82 eV; (0/−1) at 1.34 eV. That study's energy at a charge of 0 isn't plain r²SCAN's, whose self-interaction tends to spread a carrier. The trapped hole's energy is taken from its orbital, as calculated in the same structure without that carrier.", "At a charge of −1, it has 6 O at 2.17 to 2.35 Å, where Y had 6 O at 2.25 to 2.33 Å. At a charge of +1, it has 6 O at 2.12 to 2.20 Å, where Y had 6 O at 2.25 to 2.33 Å, and lies 0.3 Å off the site, and 2 O atoms have moved 0.8 Å off their sites. At a charge of +2, with one unpaired electron and 91% of the atoms' spin on two O, it has 6 O at 2.02 to 2.39 Å, where Y had 6 O at 2.25 to 2.33 Å, and lies 0.5 Å off the site, and 2 O atoms have moved 0.9 Å off their sites.", "At a charge of +3 the run of a structure that isn't among the stable ones in r²SCAN didn't finish soundly, and is left out.", "The defect's own relaxation in HSE06 gained 0.47 eV at +2, 0.02 eV at +1, 0.01 eV at 0 and 0.00 eV at −1. With self-interaction taken out, the study in r²SCAN traps a hole 1.34 eV from the valence-band top, at a charge of 0. Methods can differ by half an eV or more on such a carrier, even on one structure.", "The following capture's numbers are only for information, and aren't settled, since one of its two states isn't counted as stable. At a charge of 0 the defect can capture an electron from the conduction-band bottom, which frees 4.67 eV. The atoms then move, by 3.0 amu^½ Å in mass-weighted distance, and give 1.31 eV to phonons, so the emission peaks at 3.36 eV. Of that relaxation, 0.32 eV is the correction for the cell's size, mostly for the ions' polarisation beyond it. The motion and its forces are only those within the cell. By the forces that set off that motion, the phonons' mean energy is 48 meV, and so the Huang–Rhys factor is 27. That makes the band 0.59 eV wide at half its height in the cold, and 0.69 eV at 300 K. The two states' parabolas cross 2.1 eV up, which is the classical barrier to capture without light. Any error in HSE06's gap passes into these energies. This capture is at the level (0/−1), 0.98 eV above the valence-band top and 4.67 eV below the conduction-band bottom. That isn't among the levels above, since the state at a charge of 0 misses being stable by 0.20 eV where it comes nearest. In that state, with one unpaired electron and 71% of the atoms' spin on one O, it has 5 O at 2.02 to 2.25 Å, where Y had 6 O at 2.25 to 2.33 Å (of which 1 O is now 2.82 Å away).", "The levels on the other site are only for information, and are from r²SCAN's energies in the first supercell, counted from HSE06's valence-band top. On Y1 it costs 0.09 eV less in mid-gap, and has (+1/0) unsettled at 0.53 eV; (0/−1) at 1.14 eV.", "HSE06 often makes so wide a gap too narrow, by a few tenths of an eV or, in the widest, by over 2 eV, so levels may lie further from one edge or both than is given, and one just inside the true gap may be missed.", "The remaining notes are on the crystal's structure and ground state.", "Only estimates put some other structures of this formula higher, so one may still be lower. They rest partly on a stored DFT result in ABINIT's r²SCAN, shifted by a fit to the scale of our DFT code's r²SCAN, and partly on structures that a learned potential relaxed, and DFT didn't."]}, "run_times": {"this_property": ["Our DFT code, r²SCAN single point (40 atoms, 3×3×3 k-mesh): 11 s on 4 vCPUs (Intel Xeon 6975P-C).", "Our DFT code, HSE06 single point with band energies (40 atoms, 2×2×2 k-mesh, bands at 2 k-points): 1.7 min on 16 vCPUs (AMD EPYC).", "Our DFT code, r²SCAN single point with band energies (40 atoms, 32 k-points, bands at 4 k-points): 79 s on 4 vCPUs (AMD EPYC 7R43).", "Our DFT code, r²SCAN DFPT Γ-point phonons, permittivity and Born charges with their ground state (40 atoms, 3×3×3 k-mesh, further k-points of its own for the field's response): 6 s on one H100 GPU.", "pydefect, finite-size charge corrections, 68 runs: 2 to 4 s each on 4 vCPUs, summing to 2.7 min.", "Its runs, timed or not, include those on the perfect crystal, and the semilocal search for the defect's structures."]}}